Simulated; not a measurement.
{"film": "amorphous Ga₂O₃", "defect": "one H in an oxygen vacancy", "method": "Plane-wave PAW DFT in VASP 6.6.1, with the potentials In_d, Ga_d_GW, Zn, O and H, at 450 eV, in a periodic amorphous cell of about 72 metal atoms, made self-consistent at the one k-point (¼, ¼, ¼). Each run begins with a rough one in PBEsol, which in a charged cell gives a BRMIX warning, as it starts from neutral atoms. Every run is a single point at a structure that r²SCAN relaxed in our DFT code, in a cell that a learned potential had quenched. A defect's structure is a minimum from a search about one site. It needn't be the lowest there, nor its charge the stable one. The cell has one defect for about 100 O, and a uniform background cancels any charge. Its O are matched to the perfect film's by the least movement, which also names any vacant site, and a distance from the defect is from the nearest of that site and its H. r²SCAN and LAK are meta-GGAs, and HSE06 is a screened hybrid. A hyperfine coupling, as ESR or ENDOR sees it, is between the cell's one unpaired electron and a nucleus, with the atoms at rest, scalar relativity and no spin–orbit coupling. It has an isotropic (Fermi contact) part and a dipolar one, and its principal values include both. The core's polarisation is included for O, and left out for the metals. The nuclear g-factors are 5.586 for ¹H, −0.758 for ¹⁷O, 1.231 for ¹¹⁵In, 1.344 for ⁶⁹Ga and 0.350 for ⁶⁷Zn, from PySCF's table. An atom's spin is that within its own sphere, so the atoms' spins add up to less than one, and H's small sphere holds only about 37% of a neutral H atom's. The spread is the share of the atoms over which the spin lies, by the participation ratio of their spins' sizes. The pattern's standard deviation is that in field of all the ESR lines together, resolved splittings included, from the couplings of all the cell's In, Ga and H, taken as those isotopes, over all directions, at a g of 2 and in a much greater field. It isn't one line's width, and where one nucleus gives most of it, ESR may see separate lines. In, Ga and Zn count as bonded to O within 2.65, 2.35 and 2.5 Å, and to H within 2.45, 2.2 and 2.25, and H to O within 1.3.", "film's_making": "The film is modelled by 8 cubic, periodic and stoichiometric cells of 180 atoms, with no surface and no hydrogen of their own. A learned potential cooled each from a melt, at 10 K/ps from 1,900 to 700 K, at no pressure. r²SCAN relaxed the cells to zero pressure, though a cube keeps a shear stress of about 1 GPa, and aged them: it put a vacancy (neutral, and +2) or a proton at each O, or a hydride beside each metal atom, relaxed, undid that and relaxed again, and kept any form that was over 0.04 eV lower with no O–O or metal–metal bond. A wider search can still find lower ones. A sputtered or ALD film isn't made so, and its structure may differ.", "known_errors": "Such a form is almost never the stable one, and many sites have none. Of about 2,100, 99% lay over the mean of the two neighbouring charges in HSE06, and a neutral H atom by 1.7 to 3.2 eV. In eight small radicals in r²SCAN, each element's largest principal values were on average within 3% of those of PySCF with all electrons. In another, whose spin lies in a p orbital of O, r²SCAN's isotropic part there was 50% too large, and HSE06's 4%. At a Zn with spin in its d shell, the core's term that is left out can exceed the isotropic coupling. In six defects' cells in r²SCAN, four k-points moved the largest isotropic coupling by at most 3%, though in three the gap closed, so a larger cell, which wasn't tried, might not hold the electron so. LAK's and HSE06's values are at r²SCAN's structure, and would differ at their own. No second code has repeated a film.", "lab_check": "Against the largest principal values at ten nuclei, of interstitial Zn in ZnSe, H in CaF₂, muonium in MgO and the radicals ZnH, GaO and InO, HSE06's median miss was 5%, with eight within 30%, which passes our bars of 15% and three quarters. r²SCAN's was 5%, and LAK's 6%. But the only Ga and In among them, in GaO and InO, were 46 and 68% too small in HSE06, 30 and 44% in r²SCAN, and 10 and 12% in LAK. We found no measured coupling of a vacancy, or in a film.", "series": "Hyperfine couplings: single H atoms in oxygen vacancies in amorphous Ga₂O₃", "cell": {"name": "cell 4, site 179", "atoms_with_no_defect": "Ga72 O108", "side_Å": 12.82, "film's_density_g/cm³": 5.26}, "charge": "0", "hydrogen_is": "H on metal", "metals_about_the_vacant_site_in_the_perfect_film": "Ga3", "atoms_within_4_Å_of_the_defect_or_described_below,_by_their_numbers_in_this_cell,_xyz_in_Å": "the vacant site: 0.16 -0.38 -0.57; H 179: 0.00 0.00 0.00; Ga 66: -1.49 -0.85 0.07; Ga 8: 1.54 -0.49 0.65; Ga 47: 0.63 -0.79 -2.41; O 120: -1.14 -1.47 -1.68; O 164: 2.10 -1.05 -1.20; O 167: 0.91 1.09 -2.39; O 174: 2.17 1.26 0.58; O 122: 0.72 -0.36 2.46; O 127: -0.77 -2.31 1.05; O 171: -2.27 0.23 1.45; Ga 22: 1.90 2.05 -1.22; O 75: 2.05 -2.20 1.21; O 89: -1.53 2.84 -0.27; Ga 69: 0.28 -2.15 2.68; O 103: 0.77 -2.40 -3.30; O 123: -3.20 1.06 -0.85; Ga 30: -2.76 1.99 0.86; O 166: -1.77 1.08 -3.28; O 72: 0.53 -4.12 -0.74; O 77: 0.32 2.65 2.74; Ga 6: -2.23 2.38 -2.00; Ga 50: 0.63 1.04 3.64; O 119: 1.36 3.57 -0.47; Ga 34: 2.15 -3.69 0.09; Ga 58: -1.98 -3.07 -2.45; Ga 20: -2.24 -0.37 3.21; Ga 10: 3.45 -2.06 -2.07; Ga 21: 1.19 3.57 1.31; Ga 49: -4.37 -1.88 -0.89; Ga 31: -5.45 -3.14 -3.50; O 161: -5.64 -2.28 0.36", "about_this_form": ["A wider search in r²SCAN has since found a lower form at this site and charge."], "electrons": "one more than O²⁻, OH⁻, H⁻ and H₂ need", "spin's_spread": {"r²SCAN": 0.029, "LAK": 0.031, "HSE06": 0.027}, "atom_with_the_most_spin_in_its_sphere": {"r²SCAN": "Ga 49", "LAK": "Ga 49", "HSE06": "Ga 49"}, "nuclei,_which_are_any_H_and_the_atoms_with_the_most_spin_or_contact_density": [{"nucleus": "¹H of atom 179", "neighbours_(and_how_many_O_each_metal_has)": "Ga at 1.71 Å (3 O), Ga at 1.74 Å (4 O); nearest O at 2.50 and 2.58 Å", "spin_in_s,_p_and_d": {"r²SCAN": "0.000 0.000 0.000", "LAK": "0.000 0.000 0.000", "HSE06": "0.000 0.000 0.000"}, "isotropic_coupling_MHz": {"r²SCAN": -0.8, "LAK": -1.5, "HSE06": -0.7}, "principal_values_MHz": {"r²SCAN": [1.6, -1.8, -2.2], "LAK": [0.9, -2.5, -2.9], "HSE06": [1.7, -1.8, -2.1]}}, {"nucleus": "⁶⁹Ga of atom 49", "neighbours": "O at 1.82, 1.86 and 1.90 Å; nearest metal Ga at 2.94 Å", "from_the_defect_Å": 4.78, "in_the_perfect_film": "O at 1.81, 1.84, 1.86 and 1.88 Å; nearest metal Ga at 2.81 Å", "moved_from_there_Å": 0.19, "spin_in_s,_p_and_d": {"r²SCAN": "0.128 0.122 0.008", "LAK": "0.128 0.118 0.007", "HSE06": "0.129 0.123 0.010"}, "isotropic_coupling_MHz": {"r²SCAN": 2481, "LAK": 2517, "HSE06": 2479}, "principal_values_MHz": {"r²SCAN": [2402, 2406, 2633], "LAK": [2436, 2438, 2677], "HSE06": [2399, 2403, 2636]}}, {"nucleus": "¹⁷O of atom 161", "neighbours_(and_how_many_O_each_metal_has)": "Ga at 1.82 Å (3 O), Ga at 1.87 Å (5 O), Ga at 1.93 Å (5 O)", "from_the_defect_Å": 6.1, "in_the_perfect_film": "Ga at 1.81 Å (4 O), Ga at 1.89 Å (5 O), Ga at 1.97 Å (5 O)", "moved_from_there_Å": 0.11, "spin_in_s,_p_and_d": {"r²SCAN": "0.007 0.050 0.000", "LAK": "0.007 0.055 0.000", "HSE06": "0.007 0.047 0.000"}, "isotropic_coupling_MHz": {"r²SCAN": -62.2, "LAK": -64.1, "HSE06": -59.9}, "principal_values_MHz": {"r²SCAN": [-51.6, -51.9, -83.2], "LAK": [-53.4, -53.5, -85.4], "HSE06": [-49.9, -50.0, -79.8]}}, {"nucleus": "¹⁷O of atom 120", "neighbours_(and_how_many_O_each_metal_has)": "Ga at 1.88 Å (3 O), Ga at 1.97 Å (5 O), Ga at 2.03 Å (4 O)", "from_the_defect_Å": 2.02, "in_the_perfect_film": "Ga at 1.84 Å (4 O), Ga at 1.88 Å (4 O), Ga at 1.98 Å (5 O)", "moved_from_there_Å": 1.61, "spin_in_s,_p_and_d": {"r²SCAN": "0.005 0.041 0.000", "LAK": "0.006 0.044 0.000", "HSE06": "0.006 0.039 0.000"}, "isotropic_coupling_MHz": {"r²SCAN": -49.2, "LAK": -50.2, "HSE06": -48.8}, "principal_values_MHz": {"r²SCAN": [-40.6, -41.0, -65.9], "LAK": [-41.7, -42.0, -66.8], "HSE06": [-40.5, -40.8, -65.1]}}, {"nucleus": "⁶⁹Ga of atom 66", "neighbours": "O at 1.88, 1.90 and 1.92 Å; H at 1.71 Å; nearest metal Ga at 3.10 Å", "from_the_defect_Å": 1.71, "in_the_perfect_film": "O at 1.84, 1.84, 1.89 and 1.90 Å; nearest metal Ga at 3.17 Å", "moved_from_there_Å": 0.09, "spin_in_s,_p_and_d": {"r²SCAN": "0.013 0.022 0.010", "LAK": "0.011 0.019 0.010", "HSE06": "0.013 0.023 0.010"}, "isotropic_coupling_MHz": {"r²SCAN": 246, "LAK": 213, "HSE06": 231}, "principal_values_MHz": {"r²SCAN": [225, 229, 284], "LAK": [192, 194, 253], "HSE06": [210, 213, 269]}}, {"nucleus": "⁶⁹Ga of atom 47", "neighbours": "O at 1.84, 1.90, 1.93 and 2.03 Å; nearest metal Ga at 3.11 Å", "from_the_defect_Å": 1.94, "in_the_perfect_film": "O at 1.87, 1.87, 1.89 and 1.91 Å; nearest metal Ga at 2.90 Å", "moved_from_there_Å": 0.6, "spin_in_s,_p_and_d": {"r²SCAN": "0.003 0.003 0.001", "LAK": "0.003 0.003 0.001", "HSE06": "0.003 0.003 0.001"}, "isotropic_coupling_MHz": {"r²SCAN": 60.0, "LAK": 53.5, "HSE06": 50.6}, "principal_values_MHz": {"r²SCAN": [57.0, 57.6, 65.4], "LAK": [50.4, 50.9, 59.3], "HSE06": [47.8, 48.2, 55.8]}}, {"nucleus": "⁶⁹Ga of atom 31", "neighbours": "O at 1.84, 1.85, 1.85 and 1.91 Å; nearest metal Ga at 2.91 Å", "from_the_defect_Å": 6.9, "in_the_perfect_film": "O at 1.86, 1.86, 1.93, 1.94 and 2.08 Å; nearest metal Ga at 2.92 Å", "moved_from_there_Å": 0.37, "spin_in_s,_p_and_d": {"r²SCAN": "0.003 0.003 0.001", "LAK": "0.003 0.003 0.001", "HSE06": "0.003 0.003 0.001"}, "isotropic_coupling_MHz": {"r²SCAN": 59.9, "LAK": 54.4, "HSE06": 54.6}, "principal_values_MHz": {"r²SCAN": [57.0, 57.2, 65.6], "LAK": [51.4, 51.6, 60.2], "HSE06": [51.7, 51.9, 60.2]}}], "ESR_pattern's_standard_deviation_mT": {"whole": {"r²SCAN": 99.7, "LAK": 101.1, "HSE06": 99.6}, "without_the_nucleus_that_adds_most": {"r²SCAN": 10.7, "LAK": 9.3, "HSE06": 9.9}}, "run_times": ["r²SCAN single point with spin, and hyperfine couplings, in VASP (180 atoms): 1,174 s on 16 vCPUs (AMD EPYC).", "LAK single point with spin, and hyperfine couplings, in VASP (180 atoms): 1,711 s on 16 vCPUs (AMD EPYC).", "HSE06 single point with spin, and hyperfine couplings, in VASP (180 atoms): 3,928 s on 32 vCPUs (AMD EPYC)."]}